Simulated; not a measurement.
{"formula": "Rb3HgPd2F9", "space_group": "P-3m1", "property": "relaxed structure and formation energy", "method": {"name": "r²SCAN", "program": "dft", "known_error": "On oxides and halides in our tests, it missed measured formation enthalpies by 0.07 eV per atom and volumes by 1% on average. Its competing phases and elements may have used any of our builds. Put on one zero, their energies agreed within 0.13 meV per atom in nine of ten, but about one magnetic run in fifty ended in another state."}, "notes": ["A learned potential took the relaxation's first steps, and DFT finished it. No distortion of lower symmetry was looked for, except any that an order of spins or orbitals brings, so the crystal may be unstable against one.", "The values with spin–orbit coupling rest on a further run, with no atom moved and the spins started along c. All the others leave it out.", "The hull is built from a list of measured and predicted phases of these elements, in the same method. Most of those were relaxed by a learned potential and then loosely by DFT, which in a few left the potential's cell as it was.", "In our tests the cohesive energies of 22 transition metals missed by 0.4 eV per atom on average, and a compound carries its elements' errors in proportion.", "A label such as Rb1 counts that element's sites, in the structure's order.", "The formation energy is relative to bcc Rb, solid Hg, fcc Pd (ferromagnetic in r²SCAN, unlike the real metal; the moments lower that metal by about 10 meV per Pd atom) and F₂ molecules.", "Our list of phases has no other structure of this formula, so none was compared.", "r²SCAN can choose the wrong magnetic order, or give one to a crystal that really has none."], "caution": "Some of these results are doubtful; see the notes after them.", "values": {"formation_energy_eV_per_atom": -2.141, "energy_above_hull_meV_per_atom": 13, "cohesive_energy_eV_per_atom": 3.4, "band_gap_eV": 1.57, "gap_is_direct": false, "least_direct_gap_eV": 1.61, "density_g_per_cm3": 5.53, "volume_Å3_per_atom": 16.82, "magnetic_order": "antiferromagnetic", "kind_of_order_is_decided_in_this_method": true, "net_moment_μB_per_formula_unit": 0.0, "formation_energy_with_spin_orbit_eV_per_atom": -2.138, "band_gap_with_spin_orbit_eV": 1.51, "dimensions_of_bonding": 3, "is_polar": false, "nearest_neighbours_Å": {"Pd–F": 2.15, "Hg–F": 2.27, "Rb–F": 3.07}, "neighbours": {"Rb1": "12 F (6 at 3.07 and 6 at 3.09 Å) [RbF₁₂ cuboctahedron]", "Rb2": "12 F (3 at 3.09, 6 at 3.10 and 3 at 3.15 Å) [RbF₁₂ cuboctahedron]", "Hg": "6 F at 2.27 Å [HgF₆ octahedron]", "Pd": "6 F at 2.15 Å [PdF₆ octahedron]", "F1": "2 Pd at 2.15 Å (180° apart) and 4 Rb at 3.09 Å", "F2": "1 Pd at 2.15 Å, 1 Hg at 2.27 Å (Pd–F–Hg 180°) and 4 Rb (1 at 3.07, 2 at 3.10 and 1 at 3.15 Å)"}, "shortest_distances_of_other_pairs_Å": {"Rb–Pd": 3.71, "Rb–Hg": 3.8}, "lowest_mixture_of_other_formulas": [{"formula": "RbPdF3", "space_group": "Pm-3m", "share_of_atoms": 0.667, "formation_energy_eV_per_atom": -2.143, "structure_is_from": "the Materials Project"}, {"formula": "RbHgF3", "space_group": "Pnma", "share_of_atoms": 0.333, "formation_energy_eV_per_atom": -2.174, "structure_is_by_analogy": true}], "energy_above_that_mixture_meV_per_atom": 13}, "structure": {"cell": {"a": 6.19, "c": 7.604}, "sites": [["Rb", "1a", 0, 0, 0], ["Rb", "2d", "1/3", "2/3", 0.3307], ["Hg", "1b", 0, 0, 0.5], ["Pd", "2d", "1/3", "2/3", 0.8422], ["F", "3e", 0.5, 0, 0], ["F", "6i", 0.1711, 0.8289, 0.6759]], "relaxed_in": "r²SCAN", "before_relaxation": {"source": "a calculated one from the Alexandria database", "space_group": "P-3m1", "cell": {"a": 6.266, "c": 7.707}, "sites": [["Rb", "1a", 0, 0, 0], ["Rb", "2d", "1/3", "2/3", 0.3336], ["Hg", "1b", 0, 0, 0.5], ["Pd", "2d", "1/3", "2/3", 0.8462], ["F", "3e", 0.5, 0, 0], ["F", "6i", 0.1724, 0.8276, 0.6815]]}}, "notes_on_the_results": {"notes": ["Through its 6 F, Hg shares corners with 6 Pd. Through its 6 F, Pd shares corners with 3 Hg and 3 Pd (Pd–F–Pd 180°). That count leaves out Rb.", "The RbHgF₃ in the mixture lies 11 meV per atom below a measured form, which is in space group Pm-3m (COD 1527534).", "The band gap is indirect, from K to L. The least direct gap lies at L.", "Without a U, the gap in r²SCAN of a compound with moments on an open d shell can be several times too narrow."]}, "run_times": {"relaxation_and_ground_state": ["The learned potential PET-MAD, first guess at the structure, which DFT may not use (15 atoms): 8 s on 4 vCPUs (AMD EPYC).", "r²SCAN single point, 7 runs (15 atoms): from 15 s (100 k-points, light settings) to 54 s (144 k-points, spin-polarised) on 4 vCPUs (Intel Xeon), summing to 3.3 min.", "r²SCAN single point, 6 runs (30 atoms, spin-polarised, light settings): from 6 s (50 k-points) to 23 s (72 k-points) on 16 vCPUs, summing to 95 s.", "r²SCAN relaxation, 2 runs (15 atoms, spin-polarised): 9 s (36 k-points, 5 steps) and 19 s (144 k-points, 6 steps) on 16 vCPUs.", "r²SCAN single point with band energies, 2 runs (15 atoms, 144 k-points, spin-polarised): 34 s (bands at 39 k-points) and 42 s (bands at 10 k-points) on 16 vCPUs (Intel Xeon).", "r²SCAN single point with band energies (15 atoms, 36 k-points, bands at 10 k-points, spin-polarised): 38 s on 4 vCPUs (Intel Xeon).", "r²SCAN+SOC single point with band energies (15 atoms, 36 k-points, bands at 10 k-points): 21 s on 16 vCPUs (Intel Xeon).", "Together these used 75 vCPU-minutes."]}}